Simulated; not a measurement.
{"formula": "Ru2GeSi", "space_group": "P4/mmm", "property": "band gap", "method": {"name": "HSE06, without phonons or spin–orbit coupling", "program": "dft", "known_error": "In our tests HSE06 closed several narrow gaps, of up to 0.3 eV, and an optical one of 0.75 eV. A zero can also be false where the real crystal has a lower symmetry."}, "structure": {"cell": {"a": 4.191, "c": 2.962}, "sites": [["Ru", "2e", 0, 0.5, 0.5], ["Ge", "1a", 0, 0, 0], ["Si", "1c", 0.5, 0.5, 0]], "relaxed_in": "r²SCAN", "starting_structure": "a calculated one from the Alexandria database"}, "values": {"band_gap_eV": 0.0}, "measured": ["Measured on RuSi0.5Ge0.5 (alloy, P213): band gap 0.2 eV (electrical transport)."], "ground_state": {"method": "r²SCAN", "program": "dft", "energy_above_hull_meV_per_atom": 61, "band_gap_eV": 0.0, "magnetic_order": "none"}, "run_times": {"this_property": ["HSE06 single point with band energies (4 atoms, 441 k-points, bands at 11 k-points): 9 s on 16 vCPUs (AMD EPYC)."]}}